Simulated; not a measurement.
{"formula": "Ca2Rh3Ga5", "space_group": "Ibam", "property": "optical response and colour of a metal", "method": {"name": "r²SCAN", "program": "dft", "known_error": "In our tests on 21 metals, its reflectance near 633 nm missed the measured one by 4 percentage points in the median, but by 19 to 28 in copper, TiN and AuAl₂, and in an earlier test by 38 in VN."}, "notes": ["The spectrum is that of independent particles, without local fields or spin–orbit coupling. The free electrons' damping isn't calculated, but taken as 0.1 eV. The transitions between bands are smeared by 0.1 eV, and their lifetimes, which would smooth peaks and dips, are left out.", "A reflectance is a flat surface's at normal incidence, and the colour is that of its mirror reflection in daylight. They and ε are means over polarisations. The film is free-standing and has that mean ε, and the sunlight is AM1.5G. The sphere is far smaller than the wavelength, and a value for a range is a mean over photon energy.", "The lowest plasmon is taken as the first energy at which ε₁ rises through zero with an ε₂ under 2, or under 5 if that zero is sharp. The strongest peak of energy loss can lie far higher. Over 8 eV ε₁ often grazes zero, so the plasmon can be many eV wide, and another zero could have counted. Its energy hasn't been tested against measurement."], "structure": {"cell": {"a": 9.752, "b": 12.779, "c": 5.769}, "sites": [["Ca", "8j", 0.2269, 0.356, 0], ["Rh", "4a", 0, 0, 0.25], ["Rh", "8j", 0.081, 0.6476, 0], ["Ga", "4b", 0.5, 0, 0.25], ["Ga", "8g", 0, 0.2034, 0.25], ["Ga", "8j", 0.1793, 0.0862, 0]], "relaxed_in": "r²SCAN", "starting_structure": "a calculated one from the Alexandria database"}, "values": {"unscreened_plasma_energy_of_free_electrons_eV": 2.59, "least_unscreened_plasma_energy_over_polarisations_eV": 2.39, "polarisation_of_plasmon_and_onset": "along b", "lowest_plasmon_eV": 14.09, "interband_onset_eV": null, "reflectance_percent": {"450 nm": 47, "550 nm": 53, "633 nm": 57, "650 nm": 57}, "permittivity_at_633_nm": {"ε1": -3.9, "ε2": 18}, "interband_ε2": {"0.5 eV": 85, "0.75 eV": 43, "1 eV": 27, "1.25 eV": 23, "1.5 eV": 23, "2 eV": 17, "3 eV": 10, "5 eV": 6.7}, "plasmonic_quality_−ε1/ε2_at_633_nm": 0.21, "colour_CIELAB": {"L*": 78, "a*": 1, "b*": 6, "C*": 6}, "sunlight_absorbed_by_an_opaque_piece_percent": 44, "daylight_through_a_10_nm_film_percent": 30, "width_of_hyperbolic_range_eV": 0.0, "absorption_of_a_small_sphere_in_water_um2_per_um3": {"400 to 700 nm": 20, "700 to 1350 nm": 6.1}, "mean_interband_ε2_from_800_to_2500_nm": 35}, "ground_state": {"method": "r²SCAN", "program": "dft", "energy_above_hull_meV_per_atom": 1, "magnetic_order": "none"}, "notes_on_the_results": {"notes": ["The free electrons' plasma energy is 2.59 eV (2.7 along a, 2.7 along b and 2.4 along c). The plasmon is given for light polarised along b, where the crystal conducts best. That polarisation's ε₁ first rises through zero at 3.71 eV, but with an ε₂ of 8.1 that is too damped to count as a plasmon. The lowest zero that is sharp, or has little loss, is the plasmon at 14.09 eV.", "For light polarised along b, the ε₂ of the transitions between bands is already over 1 at 0.3 eV, the lowest energy that is looked at, so no onset is given. A clear window, in which it stays under 1 just above the plasmon, is looked for only where the plasmon lies under 5 eV.", "At 633 nm, by axis, ε is −6.1 + 17i along a, −8.6 + 21i along b and 3.2 + 16i along c. Depending on the polarisation, it reflects 59% along a, 63% along b and 47% along c, a contrast of 16 points.", "The absorption of a small sphere of it in water has no strong, clear peak between 0.5 and 5 eV, but rises to 66 μm² per μm³ by 5 eV. The sphere's plasmon needs ε₁ near −3.5 and a small ε₂.", "From 1.14 eV to 2.89 eV, ε₁ is negative for one polarisation and positive for another, and that is the widest of several such stretches. But to count as hyperbolic it has to be larger in size than ε₂ in both, and no such range is 0.05 eV wide. Within that stretch it comes nearest at 1.77 eV, where ε is −4.7 + 19i along a, −6.7 + 25i along b and 4.5 + 17i along c."]}, "run_times": {"this_property": ["r²SCAN single point with independent-particle optics (20 atoms, 192 k-points, 96-point k-mesh for the optics, 292 bands, k·p interpolation between the k-points): 72 s on 16 vCPUs (AMD EPYC)."]}}